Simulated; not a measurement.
{"formula": "Y4CoSe2S", "space_group": "P2/m", "property": "altermagnetism and spin splitting", "method": {"name": "r²SCAN", "program": "dft", "known_error": "Its classing of a given order agreed with a second analysis for all 137 antiferromagnets in our tests, so it is as sure as the calculated order and structure."}, "notes": ["The remaining notes are on the crystal's structure and ground state.", "r²SCAN can give a metal moments that are too large, or that the real one lacks, and can choose the wrong order."], "caution": "The crystal's structure or ground state is in some doubt; see the notes after the results.", "values": {"is_altermagnet": false, "largest_spin_moment_within_a_sphere_μB": 1.17}, "structure": {"cell": {"a": 7.038, "b": 3.898, "c": 7.123, "beta": 107.66}, "sites": [["Y", "2m", 0.2382, 0, 0.7762], ["Y", "2n", 0.2369, 0.5, 0.2312], ["Co", "1a", 0, 0, 0], ["Se", "1f", 0, 0.5, 0.5], ["Se", "1g", 0.5, 0, 0.5], ["S", "1e", 0.5, 0.5, 0]], "relaxed_in": "r²SCAN", "starting_structure": "a calculated one from the Alexandria database"}, "ground_state": {"method": "r²SCAN", "program": "dft", "energy_above_hull_meV_per_atom": 55, "magnetic_order": "antiferromagnetic"}, "notes_on_the_results": {"notes": ["In the calculated order, spins are parallel out to 3.90 Å, and opposed in all of the Co–Co pairs at 7.04 Å and in all at 7.12 Å. The real crystal's pattern can be another.", "It isn't an altermagnet, since a translation takes one spin's atoms to the other's, which makes the two spins' bands the same at every k-point. None of the orders that were searched is one.", "The remaining notes are on the crystal's structure and ground state.", "Against the structure on which the magnetic orders were first compared, the lowest one's relaxation strains the crystal by up to 1.8% and shifts atoms by up to 0.13 Å."]}}